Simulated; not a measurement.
{"formula": "Mg3Mn5O4(BO3)4", "space_group": "P1", "property": "relaxed structure and formation energy", "method": {"name": "r²SCAN+U (U = 1.7 eV on Mn)", "program": "dft", "known_error": "On oxides and halides with a U in our tests, it missed measured formation enthalpies by 0.03 eV per atom and volumes by 1% on average. Its competing phases and elements may have used any of our builds. Put on one zero, their energies agreed within 0.13 meV per atom in nine of ten, but about one magnetic run in fifty ended in another state."}, "notes": ["A learned potential took the relaxation's first steps, and DFT finished it. No distortion of lower symmetry was looked for, except any that an order of spins or orbitals brings, so the crystal may be unstable against one.", "The hull is built from a list of measured and predicted phases of these elements, in the same method. Most of those were relaxed by a learned potential and then loosely by DFT, which in a few left the potential's cell as it was.", "The energies of the metals with a U, and of O₂, F₂ and Cl₂, each have a shift that is fitted to measured formation enthalpies.", "A label such as Mg1 counts that element's sites, in the structure's order.", "The formation energy is relative to hcp Mg, Mn's fitted energy, α-rhombohedral B and O₂'s fitted energy.", "Our list of phases has no other structure of this formula, so none was compared.", "The relaxed crystal is itself among the listed phases, one from the Materials Project.", "In our tests on oxides, the gap in r²SCAN with a U missed measured ones by 0.5 eV on average, and was about as often too wide as too narrow.", "r²SCAN+U can choose the wrong magnetic order, or give one to a crystal that really has none."], "caution": "Some of these results are doubtful; see the notes after them.", "values": {"formation_energy_eV_per_atom": -2.537, "energy_above_hull_meV_per_atom": 0, "band_gap_eV": 1.11, "gap_is_direct": true, "least_direct_gap_eV": 1.11, "density_g_per_cm3": 3.88, "volume_Å3_per_atom": 9.9, "magnetic_order": "ferrimagnetic", "kind_of_order_is_decided_in_this_method": false, "net_moment_μB_per_formula_unit": 5.0, "dimensions_of_bonding": 3, "is_polar": true, "nearest_neighbours_Å": {"B–O": 1.34, "Mn–O": 1.88, "Mg–O": 2.0}, "neighbours": {"Mg1, Mg2 and Mg3": "6 O at 2.00 to 2.31 Å [MgO₆ octahedron, uneven bonds, angles 77 to 105°]", "Mn1 and Mn3": "6 O (4 at 1.88 to 2.00 and 2 at 2.23 to 2.35 Å) [MnO₆ octahedron, uneven bonds, angles 81 to 101°; more O from 2.94 Å]", "Mn2 and Mn4": "6 O at 1.88 to 2.38 Å [MnO₆ octahedron, uneven bonds, angles 81 to 101°; more O from 2.95 Å]", "Mn5": "6 O at 2.04 to 2.32 Å [MnO₆ octahedron, uneven bonds, angles 75 to 102°]", "B1, B2, B3 and B4": "3 O at 1.34 to 1.40 Å", "O1, O7 and O8": "1 B at 1.39 to 1.40 Å, 1 Mn at 1.99 to 2.00 Å and 2 Mg at 2.15 to 2.31 Å", "O2 and O12": "1 B at 1.39 to 1.40 Å and 3 Mn at 1.99 to 2.38 Å", "O3, O4 and O6": "3 Mn (2 at 1.88 to 1.94 and 1 at 2.23 Å) and 1 Mg at 2.07 Å", "O5": "4 Mn at 1.90 to 2.24 Å", "O9, O10 and O15": "1 B at 1.34 Å and 2 Mg at 2.00 to 2.03 Å", "O11, O13 and O14": "1 B at 1.39 to 1.40 Å, 2 Mn (1 at 1.98 to 2.02 and 1 at 2.35 to 2.37 Å) and 1 Mg at 2.11 to 2.13 Å", "O16": "1 B at 1.34 Å and 2 Mn at 2.04 and 2.07 Å"}, "shortest_distances_of_other_pairs_Å": {"Mn–Mn": 2.84, "Mg–Mn": 3.14, "Mg–Mg": 3.19}, "lowest_mixture_of_other_formulas": [{"formula": "Mg2B2O5", "space_group": "P2_1/c", "share_of_atoms": 0.482, "formation_energy_eV_per_atom": -2.932, "structure_is_from": "the Materials Project"}, {"formula": "Mn7BO12", "space_group": "I4_1/acd", "share_of_atoms": 0.268, "formation_energy_eV_per_atom": -2.103, "structure_is_by_analogy": true}, {"formula": "Mn2O(BO3)", "space_group": "P2_1/c", "share_of_atoms": 0.156, "formation_energy_eV_per_atom": -2.305, "structure_is_from": "the Materials Project"}, {"formula": "Mn3O4", "space_group": "I4_1/amd", "share_of_atoms": 0.094, "formation_energy_eV_per_atom": -2.061}], "energy_above_that_mixture_meV_per_atom": -7}, "structure": {"cell": {"a": 3.191, "b": 9.284, "c": 9.379, "alpha": 90.12, "beta": 85.72, "gamma": 89.83}, "sites": [["Mg", "1a", 0, 0, 0], ["Mg", "1a", 0.003, 0.1344, 0.5006], ["Mg", "1a", 0.5131, 0.5002, 0.2928], ["Mn", "1a", 0.0148, 0.3774, 0.0182], ["Mn", "1a", 0.0182, 0.7555, 0.5119], ["Mn", "1a", 0.5027, 0.8811, 0.2784], ["Mn", "1a", 0.4998, 0.2534, 0.7788], ["Mn", "1a", 0.507, 0.6325, 0.793], ["B", "1a", 0.5308, 0.1844, 0.2352], ["B", "1a", 0.5324, 0.9506, 0.7329], ["B", "1a", 0.9848, 0.6856, 0.0639], ["B", "1a", 0.9871, 0.4473, 0.5554], ["O", "1a", 0.0171, 0.5563, 0.1376], ["O", "1a", 0.0217, 0.5776, 0.6289], ["O", "1a", 0.031, 0.2047, 0.9127], ["O", "1a", 0.0377, 0.9306, 0.4104], ["O", "1a", 0.4776, 0.4275, 0.8853], ["O", "1a", 0.4838, 0.7053, 0.3803], ["O", "1a", 0.4982, 0.0567, 0.1572], ["O", "1a", 0.4986, 0.0784, 0.6565], ["O", "1a", 0.5235, 0.9522, 0.8763], ["O", "1a", 0.5263, 0.1809, 0.378], ["O", "1a", 0.5624, 0.3149, 0.1614], ["O", "1a", 0.5699, 0.8218, 0.6563], ["O", "1a", 0.9577, 0.8165, 0.1366], ["O", "1a", 0.9561, 0.3194, 0.6327], ["O", "1a", 0.9903, 0.4484, 0.4124], ["O", "1a", 0.9847, 0.6861, 0.9209]], "relaxed_in": "r²SCAN+U (U = 1.7 eV on Mn)", "before_relaxation": {"source": "a calculated one from the Materials Project", "space_group": "P1", "cell": {"a": 3.242, "b": 9.394, "c": 9.5, "alpha": 89.99, "beta": 85.84, "gamma": 89.82}, "sites": [["Mg", "1a", 0, 0, 0], ["Mg", "1a", 0.0018, 0.1341, 0.5006], ["Mg", "1a", 0.5142, 0.4999, 0.2957], ["Mn", "1a", 0.0124, 0.3778, 0.0207], ["Mn", "1a", 0.0132, 0.7542, 0.5143], ["Mn", "1a", 0.505, 0.8815, 0.2791], ["Mn", "1a", 0.5077, 0.2516, 0.7792], ["Mn", "1a", 0.5136, 0.6312, 0.7956], ["B", "1a", 0.5301, 0.1841, 0.2358], ["B", "1a", 0.5328, 0.9497, 0.7341], ["B", "1a", 0.9849, 0.6853, 0.0653], ["B", "1a", 0.9867, 0.447, 0.5579], ["O", "1a", 0.0135, 0.5574, 0.1403], ["O", "1a", 0.017, 0.5761, 0.6328], ["O", "1a", 0.0315, 0.2037, 0.9124], ["O", "1a", 0.0345, 0.9308, 0.4101], ["O", "1a", 0.4739, 0.4291, 0.8856], ["O", "1a", 0.4847, 0.7044, 0.3837], ["O", "1a", 0.5015, 0.0575, 0.1576], ["O", "1a", 0.5027, 0.076, 0.6563], ["O", "1a", 0.5231, 0.9523, 0.8769], ["O", "1a", 0.5241, 0.1804, 0.3784], ["O", "1a", 0.5586, 0.3148, 0.1636], ["O", "1a", 0.5676, 0.82, 0.66], ["O", "1a", 0.9546, 0.8162, 0.136], ["O", "1a", 0.9582, 0.3186, 0.6324], ["O", "1a", 0.9923, 0.4502, 0.4152], ["O", "1a", 0.992, 0.6853, 0.9226]]}}, "notes_on_the_results": {"notes": ["Through its 6 O, each Mg shares edges with 2 Mg and 2 Mn, and corners with 3 Mn and 5 B. Through its 6 O, each Mn shares edges with 0 to 2 Mg and 4 to 6 Mn, and corners with 0 to 3 Mg, 0 to 3 Mn (Mn–O–Mn 114 to 124°) and 3 to 5 B. Through its 3 O, B1 shares corners with 5 Mg and 3 Mn. Through its 3 O, B2 shares corners with 4 Mg and 4 Mn. Through their 3 O, B3 and B4 each share corners with 3 Mg and 5 Mn.", "The magnetic order is undecided, since the lowest states are too close to rank with confidence.", "Occupations of the d shells' natural orbitals, out of 1 for each spin, with U = 1.7 eV on Mn: Mn1, majority 1.00 × 3, 0.98, 0.46 and minority 0.25, 0.14, 0.09, 0.07, 0.06; Mn2, majority 1.00 × 3, 0.98, 0.48 and minority 0.25, 0.13, 0.08, 0.06 × 2; Mn3, majority 1.00 × 3, 0.98, 0.46 and minority 0.25, 0.14, 0.08, 0.06 × 2; Mn4, majority 1.00 × 3, 0.98, 0.52 and minority 0.23, 0.13, 0.07, 0.06, 0.05. Other sites are left out.", "The electrons with a U may settle in several states, and this is the lowest that a search found in this cell.", "The band gap is direct, at the zone-boundary point k = (0, 0.5, −0.5). Both edges of the gap belong to the majority spin. Here k is in the reciprocal axes of the conventional cell."]}, "run_times": {"relaxation_and_ground_state": ["The learned potential PET-OMat, first guess at the structure, which DFT may not use (28 atoms): 16 s on 4 vCPUs (AMD EPYC).", "r²SCAN+U single point, 59 runs (spin-polarised): from 10 s (28 atoms, 20 k-points, light settings) to 2.3 min (56 atoms, 72 k-points) on 16 vCPUs, summing to 43 min.", "r²SCAN+U search for the lowest filling of the orbitals, 2 runs (28 atoms, 12 k-points, spin-polarised, light settings): 30 s to 2.1 min each on 4 vCPUs (AMD EPYC).", "r²SCAN+U relaxation, 9 runs (spin-polarised): from 41 s (28 atoms, 40 k-points, 6 steps) to 3.6 min (56 atoms, 40 k-points, 6 steps) on 16 vCPUs, summing to 15 min.", "r²SCAN+U single point with band energies, 2 runs (28 atoms, 144 k-points, spin-polarised): 2.2 min (bands at 132 k-points) and 2.7 min (bands at 15 k-points) on 16 vCPUs.", "Together these used 17 vCPU-hours."]}}